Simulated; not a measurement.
{"subject": "a clean grain boundary", "material": "Ta (bcc)", "boundary": "Σ5 (210)[001] symmetric tilt boundary", "method": "Plane-wave PAW DFT in our DFT code, at 0 K, without vibrations or spin–orbit coupling. The cell is a periodic bicrystal of 112 atoms, with two equivalent boundaries about 14 Å apart. r²SCAN relaxed its atoms (to 0.01 eV/Å, from a shaken start in place of the program's test for saddles) and its third vector, with the other two held at r²SCAN's bulk lattice. The boundary's energy is the bicrystal's excess over the perfect crystal, on the same k-points in the plane. The work of separation is the energy to part one boundary into two faces in the same repeat, so it has no plastic work and no larger reconstruction. The faces are as the cut leaves them, and may keep part of the boundary. r²SCAN relaxed the faces on a coarser mesh, and their energy is on the bicrystal's. The values in PBEsol and RPBE are single points on r²SCAN's structures, scaled evenly to each method's own bulk volume. The bicrystal's mesh has 48 k-points, a Gaussian smearing of 0.15 eV is extrapolated to none, and the smooth cutoff's middle is 450 eV in r²SCAN, 450 eV in PBEsol and 450 eV in RPBE. The search for lower electronic states was on for these energies.", "search": "Potentials only proposed the structures. 24,190 trials, many with annealing, varied the grains' slide and the boundary's number of atoms, in repeats of up to 4 coincidence cells. Most ran on the learned potential NEP89, and the learned potential PET-MAD ranked the best. The first two searches, which were independent, did not end on the same energy. r²SCAN relaxed 8 candidates, and this is the lowest that ended soundly, or the simplest within 0.003 J/m² plus 0.7% of it. The cut is the weakest that the potential found among 100 flat and wavy ones, with the two weakest compared in r²SCAN.", "lab_check": "This sort missed its lab check, of clean boundaries in metals. The median of three of our higher-energy boundaries stood for a polycrystal. The energies were measured hot, and ours are at 0 K. Works of separation are unchecked.", "our_tests": "These are of samples from all our crystals. Of 62 boundaries searched again, about three times as long and from other seeds, 4 fell by 3 to 5% in energy and no other by over 1%. In 30, grains 1.7 times as thick changed the energy by 1.3% on average (at most 6.5%), and the excess volume by 0.03 Å (10% of its mean). Relaxing 13 again, with no symmetry and the program's own tolerances and test for saddles, left 12 within 0.5%, while one grain of the other transformed. On six, VASP's r²SCAN was within 3% of our DFT code's in the work of separation, and in the energy within 4%, or 0.003 J/m² for a twin of 0.02.", "doubts": ["Some of these results are doubtful; see the notes after them."], "geometry": {"relation": "The upper grain is the lower one turned by 180° about the boundary's normal.", "disorientation_deg": 36.9, "lower_grain's_directions": {"x": "[001]", "y": "[1-20]"}, "r²SCAN_lattice_constants_A": [3.305, 3.305, 3.305], "in_series": ["symmetric tilt about [001], at 53.1° (the tilt angle, which is 0° on (100))", "symmetric tilt about [11-2], at 101.5° (the tilt angle, which is 0° on (1-10))", "the misorientation of the (310) twin, on other planes through [001], at 45.0° (the plane's inclination to (310))"]}, "boundary_energy_J_m2": {"r²SCAN": 1.432, "PBEsol": 1.489, "RPBE": 1.314}, "r²SCAN_plain_faces": {"about": "r²SCAN relaxed the perfect crystal's slab, 14 Å thick or more and in its smallest repeat, at the flat cut on this plane that the potential found weakest. Where the grains' planes differ, it's the mean of their two slabs. The work to those faces is the work of that cleaving less the boundary's energy.", "work_of_cleaving_the_perfect_crystal_J_m2": 5.47, "work_of_separation_to_those_faces_J_m2": 4.04}, "r²SCAN_form": {"about": "A bond joins atoms within 3.99 Å. An atom is disturbed if its nearest shells, of twelve or more atoms, lie, as a root mean square, over a tenth of the shortest bond from their places in either grain. A hole's radius is the distance from its middle to the nearest nucleus. Counts are for one boundary.", "excess_volume_A3_per_A2": 0.26, "repeat_in_coincidence_cells": 3, "repeat's_area_A2": 73.3, "the_boundary's_plane_is": "no mirror or glide plane", "disturbed_atoms_per_nm2": 46.4, "net_bonds_missing_per_nm2": 13.6, "bonds_cut_in_separation_per_nm2": 53.2, "shortest_distances_A": {"bicrystal": {"Ta–Ta": 2.63}, "bulk": {"Ta–Ta": 2.86}}, "roomiest_hole's_radius_A": {"bicrystal": 2.14, "bulk": 1.85}}, "r²SCAN_sites": {"about": "The 12 most disturbed of the boundary's unlike sites, and then the bulk's.", "columns": ["element", "height_over_the_boundary_A", "in_each_repeat", "bonds", "shortest_bond_A", "mean_bond_A", "voronoi_volume_A3", "bader_charge_e"], "rows": [["Ta", 0.0, 1, 16, 2.94, 3.2, 20.4, 0.45], ["Ta", 1.31, 2, 12, 2.67, 2.89, 16.6, -0.19], ["Ta", 0.55, 2, 12, 2.63, 2.9, 16.9, -0.19], ["Ta", 0.0, 1, 14, 2.86, 3.15, 20.3, 0.1], ["Ta", 0.02, 2, 14, 2.68, 3.12, 18.7, -0.02], ["Ta", 2.24, 2, 15, 2.85, 3.21, 20.8, 0.27], ["Ta", 0.74, 2, 13, 2.71, 2.99, 17.9, 0.0], ["Ta", 1.38, 2, 14, 2.79, 3.1, 18.7, -0.01], ["Ta", 1.45, 2, 13, 2.74, 3.01, 18.3, -0.01], ["Ta", 2.2, 2, 14, 2.8, 3.11, 19.4, 0.09], ["Ta", 2.43, 2, 13, 2.63, 3.0, 17.6, -0.15], ["Ta", 3.02, 2, 13, 2.67, 3.01, 17.8, -0.19], ["Ta", "bulk", null, 14, 2.86, 3.05, 18.0, 0.0]]}, "r²SCAN_other_forms": [{"repeat_in_coincidence_cells": 4, "boundary_energy_J_m2": 1.427, "excess_volume_A3_per_A2": 0.24}, {"repeat_in_coincidence_cells": 1, "boundary_energy_J_m2": 1.487, "excess_volume_A3_per_A2": 0.19}], "r²SCAN_structure": {"about": "The relaxed bicrystal, in Cartesian Å. One boundary lies at z = 14.06, and the other at about 0.", "cell": [[9.914, 0.0, 0.0], [0.0, 7.39, 0.0], [0.0, 0.0, 28.114]], "atoms": ["Ta 2.48 3.05 0.00", "Ta 7.44 1.54 0.00", "Ta 0.80 0.69 0.02", "Ta 6.15 6.20 0.55", "Ta 5.23 3.34 0.74", "Ta 7.93 4.27 1.31", "Ta 3.50 5.59 1.38", "Ta 0.66 5.25 1.45", "Ta 8.54 7.22 2.20", "Ta 0.12 2.45 2.24", "Ta 2.10 0.39 2.35", "Ta 5.33 0.46 2.43", "Ta 3.69 2.68 2.87", "Ta 7.10 2.39 3.02", "Ta 5.55 4.85 3.45", "Ta 2.07 4.77 3.75", "Ta 8.81 4.66 3.85", "Ta 0.42 6.96 4.44", "Ta 3.71 7.00 4.49", "Ta 7.04 7.00 4.56", "Ta 2.02 1.88 5.06", "Ta 5.36 1.86 5.18", "Ta 8.76 1.80 5.18", "Ta 3.76 4.09 5.82", "Ta 7.05 4.03 5.91", "Ta 0.46 4.04 6.05", "Ta 2.10 6.29 6.66", "Ta 5.39 6.27 6.67", "Ta 8.69 6.25 6.71", "Ta 3.74 1.14 7.35", "Ta 0.44 1.12 7.39", "Ta 7.06 1.10 7.40", "Ta 5.42 3.35 8.01", "Ta 2.10 3.36 8.15", "Ta 8.72 3.30 8.23", "Ta 3.80 5.59 8.88", "Ta 0.40 5.53 8.88", "Ta 6.97 5.51 9.00", "Ta 2.09 0.39 9.49", "Ta 8.67 0.39 9.57", "Ta 5.38 0.43 9.62", "Ta 3.85 2.73 10.21", "Ta 7.03 2.62 10.30", "Ta 0.60 2.54 10.61", "Ta 2.15 5.00 11.04", "Ta 8.64 4.71 11.18", "Ta 0.37 6.92 11.63", "Ta 7.05 6.99 11.70", "Ta 5.08 4.94 11.81", "Ta 3.58 0.17 11.86", "Ta 5.62 2.14 12.61", "Ta 8.46 1.80 12.68", "Ta 2.97 3.12 12.74", "Ta 0.27 4.05 13.32", "Ta 1.19 1.19 13.50", "Ta 5.76 6.70 14.04", "Ta 7.44 4.34 14.06", "Ta 2.48 5.85 14.06", "Ta 9.11 6.70 14.08", "Ta 3.77 1.19 14.61", "Ta 4.69 4.05 14.80", "Ta 1.99 3.12 15.37", "Ta 6.41 1.80 15.43", "Ta 9.25 2.14 15.51", "Ta 1.38 0.17 16.26", "Ta 9.79 4.94 16.30", "Ta 7.82 6.99 16.41", "Ta 4.58 6.92 16.49", "Ta 6.23 4.71 16.93", "Ta 2.81 5.00 17.07", "Ta 4.36 2.54 17.51", "Ta 7.84 2.62 17.81", "Ta 1.10 2.73 17.91", "Ta 9.50 0.43 18.50", "Ta 6.20 0.39 18.55", "Ta 2.87 0.39 18.62", "Ta 7.90 5.51 19.12", "Ta 4.55 5.53 19.23", "Ta 1.16 5.59 19.24", "Ta 6.15 3.30 19.88", "Ta 2.86 3.36 19.97", "Ta 9.45 3.35 20.10", "Ta 7.81 1.10 20.71", "Ta 4.52 1.12 20.73", "Ta 1.22 1.14 20.76", "Ta 6.18 6.25 21.41", "Ta 9.48 6.27 21.44", "Ta 2.85 6.29 21.46", "Ta 4.50 4.04 22.07", "Ta 7.82 4.03 22.20", "Ta 1.20 4.09 22.29", "Ta 6.11 1.80 22.94", "Ta 9.51 1.86 22.94", "Ta 2.94 1.88 23.05", "Ta 7.83 7.00 23.55", "Ta 1.25 7.00 23.62", "Ta 4.54 6.96 23.67", "Ta 6.06 4.66 24.26", "Ta 2.88 4.77 24.36", "Ta 9.32 4.85 24.66", "Ta 7.77 2.39 25.10", "Ta 1.27 2.68 25.24", "Ta 9.54 0.46 25.68", "Ta 2.86 0.39 25.76", "Ta 4.84 2.45 25.87", "Ta 6.34 7.22 25.91", "Ta 4.30 5.25 26.66", "Ta 1.45 5.59 26.74", "Ta 6.95 4.27 26.80", "Ta 9.64 3.34 27.37", "Ta 8.72 6.20 27.56", "Ta 4.16 0.69 28.09"]}, "notes_on_the_results": {"doubts": ["The grains are distorted even in their middles (an atom's neighbours lie up to 0.30 Å from their places), so the two boundaries interact. ", "Its other forms may differ from it only in their grains' thickness."]}, "run_times": ["search for the boundary's low forms, on the learned potential NEP89 (in LAMMPS) and the learned potential PET-MAD, 5 runs: 1,173 to 1,470 s each on 16 vCPUs (AMD EPYC).", "r²SCAN relaxation of the bulk, in our DFT code (1 atoms): 16 s on 16 vCPUs (AMD EPYC).", "r²SCAN relaxation of one form of the boundary, with single points of it and of the perfect crystal, in our DFT code, 2 runs (130 to 132 atoms): 339 to 401 s each on 32 vCPUs (AMD EPYC).", "r²SCAN relaxation of one form of the boundary, with single points of it and of the perfect crystal, in our DFT code, 5 runs (36 to 112 atoms): 118 to 515 s each on 16 vCPUs (AMD EPYC).", "r²SCAN relaxation of one form of the boundary, with single points of it and of the perfect crystal, in our DFT code (34 atoms): 344 s on 8 vCPUs (AMD EPYC).", "search for the boundary's lowest vacancy and self-interstitial, on the search's potentials (224 atoms): 223 s on 16 vCPUs (AMD EPYC).", "r²SCAN relaxation of the boundary's supercell, in our DFT code, 2 runs (224 atoms): 104 to 223 s each on 32 vCPUs (AMD EPYC).", "search for the weakest cut, on the learned potential PET-MAD (112 atoms): 113 s on 16 vCPUs (AMD EPYC).", "r²SCAN relaxation and single point of the cleaved cell, in our DFT code, 2 runs (112 atoms): 1,754 to 2,214 s each on 32 vCPUs (AMD EPYC).", "r²SCAN single points of the bicrystal and the perfect crystal, in our DFT code, 2 runs (112 to 132 atoms): 1,353 to 4,034 s each on 32 vCPUs (AMD EPYC, Intel Xeon).", "PBEsol relaxation of the bulk, in our DFT code (1 atoms): 15 s on 16 vCPUs (AMD EPYC).", "PBEsol single points of the bicrystal and the perfect crystal, in our DFT code, in which at least one calculation stopped for want of memory: 1,171 s on 16 vCPUs (AMD EPYC).", "PBEsol single points of the bicrystal and the perfect crystal, in our DFT code (112 atoms): 1,821 s on 32 vCPUs (AMD EPYC 9755).", "PBEsol single point of the cleaved cell, in our DFT code (112 atoms): 950 s on 32 vCPUs (Intel Xeon).", "RPBE relaxation of the bulk, in our DFT code (1 atoms): 19 s on 16 vCPUs (AMD EPYC).", "RPBE single points of the bicrystal and the perfect crystal, in our DFT code (112 atoms): 4,206 s on 16 vCPUs (Intel Xeon).", "RPBE single point of the cleaved cell, in our DFT code (112 atoms): 651 s on 32 vCPUs (AMD EPYC).", "r²SCAN single points of the bicrystal and the perfect crystal, in our DFT code (38 atoms): 625 s on 16 vCPUs (Intel Xeon).", "search for the perfect crystal's weakest flat cut, on the learned potential PET-MAD (19 atoms): 16 s on 8 vCPUs (Intel Xeon).", "r²SCAN relaxation and single point of the cleaved cell, in our DFT code (19 atoms): 346 s on 8 vCPUs (AMD EPYC)."]}